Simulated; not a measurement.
{"formula": "La2Rh3ZnP4", "space_group": "P-4m2", "property": "optical response and colour of a metal", "method": {"name": "r²SCAN", "program": "dft", "known_error": "In our tests on 21 metals, its reflectance near 633 nm missed the measured one by 4 percentage points in the median, but by 19 to 28 in copper, TiN and AuAl₂, and in an earlier test by 38 in VN."}, "notes": ["The spectrum is that of independent particles, without local fields or spin–orbit coupling. The free electrons' damping isn't calculated, but taken as 0.1 eV. The transitions between bands are smeared by 0.1 eV, and their lifetimes, which would smooth peaks and dips, are left out.", "A reflectance is a flat surface's at normal incidence, and the colour is that of its mirror reflection in daylight. They and ε are means over polarisations. The film is free-standing and has that mean ε, and the sunlight is AM1.5G. The sphere is far smaller than the wavelength, and a value for a range is a mean over photon energy.", "r²SCAN misplaces the f levels of La, so the transitions from or to them are unreliable.", "The lowest plasmon is taken as the first energy at which ε₁ rises through zero with an ε₂ under 2, or under 5 if that zero is sharp. The strongest peak of energy loss can lie far higher. Over 8 eV ε₁ often grazes zero, so the plasmon can be many eV wide, and another zero could have counted. Its energy hasn't been tested against measurement."], "values": {"unscreened_plasma_energy_of_free_electrons_eV": 4.07, "least_unscreened_plasma_energy_over_polarisations_eV": 2.5, "polarisation_of_plasmon_and_onset": "across c", "lowest_plasmon_eV": 16.56, "interband_onset_eV": null, "reflectance_percent": {"450 nm": 40, "550 nm": 39, "633 nm": 43, "650 nm": 43}, "permittivity_at_633_nm": {"ε1": 3.0, "ε2": 13}, "interband_ε2": {"0.5 eV": 41, "0.75 eV": 25, "1 eV": 24, "1.25 eV": 21, "1.5 eV": 16, "2 eV": 13, "3 eV": 12, "5 eV": 9.3}, "colour_CIELAB": {"L*": 70, "a*": 3, "b*": 0, "C*": 3}, "sunlight_absorbed_by_an_opaque_piece_percent": 49, "daylight_through_a_10_nm_film_percent": 36, "width_of_hyperbolic_range_eV": 0.0, "absorption_of_a_small_sphere_in_water_um2_per_um3": {"400 to 700 nm": 15, "700 to 1350 nm": 7.9}, "mean_interband_ε2_from_800_to_2500_nm": 23}, "structure": {"cell": {"a": 4.222, "c": 9.682}, "sites": [["La", "2g", 0, 0.5, 0.2586], ["Rh", "1a", 0, 0, 0], ["Rh", "2g", 0, 0.5, 0.6081], ["Zn", "1b", 0.5, 0.5, 0], ["P", "1c", 0.5, 0.5, 0.5], ["P", "1d", 0, 0, 0.5], ["P", "2g", 0, 0.5, 0.8603]], "relaxed_in": "r²SCAN", "starting_structure": "a calculated one from the Alexandria database"}, "ground_state": {"method": "r²SCAN", "program": "dft", "energy_above_hull_meV_per_atom": 42, "magnetic_order": "none"}, "notes_on_the_results": {"notes": ["The free electrons' plasma energy is 4.07 eV (4.7 across c and 2.5 along c). The plasmon is given for light polarised across c, where the crystal conducts best. That polarisation's ε₁ first rises through zero at 1.81 eV, but with an ε₂ of 11 that is too damped to count as a plasmon. The lowest zero that is sharp, or has little loss, is the plasmon at 16.56 eV.", "Up to 8 eV, the mean ε₂ of the transitions between bands has a local peak of 9.6 at 6.9 eV. For light polarised across c, the ε₂ of the transitions between bands is already over 1 at 0.3 eV, the lowest energy that is looked at, so no onset is given. A clear window, in which it stays under 1 just above the plasmon, is looked for only where the plasmon lies under 5 eV.", "At 633 nm, depending on the polarisation, it reflects 40% across c and 48% along c, a contrast of 7 points by the unrounded values.", "The absorption of a small sphere of it in water has no strong, clear peak between 0.5 and 5 eV, but rises to 46 μm² per μm³ by 5 eV. The sphere's plasmon needs ε₁ near −3.5 and a small ε₂.", "From 0.60 eV to 1.80 eV, ε₁ is negative for one polarisation and positive for another, and that is the widest of several such stretches. But to count as hyperbolic it has to be larger in size than ε₂ in both, and no such range is 0.05 eV wide. Within that stretch it comes nearest at 0.77 eV, where ε is −28 + 29i across c and 15 + 28i along c."]}, "run_times": {"this_property": ["r²SCAN single point with independent-particle optics (10 atoms, 384 k-points, 192-point k-mesh for the optics, 145 bands, k·p interpolation between the k-points): 77 s on 4 vCPUs (AMD EPYC)."]}}